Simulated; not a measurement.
{"formula": "FeCo6", "space_group": "I4/mmm", "property": "magnetic moments under pressure", "method": {"name": "r²SCAN, from cells of slightly less and more volume with the shape and atoms relaxed, at 0 K", "program": "dft", "known_error": "In our tests of r²SCAN on three strongly magnetic metals, the net moment's fall with pressure was within 12% of the measured one in two of them, but three times too small in YFe₂, and in 29 crystals whose d ln m/d ln V was 1 or more, another meta-GGA found no magnetic order in half, and typically differed by a factor of two in the rest."}, "notes": ["The remaining notes are on the crystal's structure and ground state.", "r²SCAN puts the magnetic metals Cr, Fe and Co too low in energy beside many of their compounds, so one that has been made can seem unstable, most of all where that element is among its competing phases.", "r²SCAN can give a metal moments that are too large, or that the real one lacks, and can choose the wrong order."], "values": {"log_moment_slope_with_log_volume": 0.56, "hydrostatic_bulk_modulus_GPa": 195}, "structure": {"cell": {"a": 2.808, "c": 19.703}, "sites": [["Fe", "2a", 0, 0, 0], ["Co", "4e", 0, 0, 0.1444], ["Co", "4e", 0, 0, 0.2855], ["Co", "4e", 0, 0, 0.428]], "relaxed_in": "r²SCAN", "starting_structure": "a calculated one from the Alexandria database"}, "ground_state": {"method": "r²SCAN", "program": "dft", "energy_above_hull_meV_per_atom": 3, "magnetic_order": "ferromagnetic"}, "notes_on_the_results": {"notes": ["With 2% less and more volume (steps of 0.02 in ln V), and the shape and atoms relaxed, in the same magnetic order, the pressure changes by +4.12 and −3.69 GPa, which is a bulk modulus of 195 GPa. Each 1% of volume changes a by 0.33% and c by 0.34%.", "The integral of the spin density's size, which is 2.30 μB per atom, changes by −1.08% when squeezed and by +1.15% when stretched, so d ln m/d ln V is 0.56. The net moment changes by −0.147 and +0.160 μB per formula unit."]}, "run_times": {"this_property": ["r²SCAN relaxation in a fixed cell, 5 runs (7 atoms, 1,323 k-points, spin-polarised): from 9 s to 17 s (both of those: 3 steps) on 16 vCPUs (AMD EPYC), summing to 73 s."]}}